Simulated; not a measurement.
{"formula": "PdPt3Ge2", "space_group": "Pmc2_1", "property": "band gap", "method": {"name": "HSE06, without phonons or spin–orbit coupling", "program": "dft", "known_error": "In our tests HSE06 closed several narrow gaps, of up to 0.3 eV, and an optical one of 0.75 eV. A zero can also be false where the real crystal has a lower symmetry."}, "values": {"band_gap_eV": 0.0, "band_gap_with_spin_orbit_eV": null}, "structure": {"cell": {"a": 3.736, "b": 7.592, "c": 6.576}, "sites": [["Pd", "2a", 0, 0.0853, 0], ["Pt", "2a", 0, 0.3345, 0.4077], ["Pt", "2b", 0.5, 0.17, 0.6715], ["Pt", "2b", 0.5, 0.3925, 0.0703], ["Ge", "2a", 0, 0.3663, 0.7918], ["Ge", "2b", 0.5, 0.1297, 0.2937]], "relaxed_in": "r²SCAN", "starting_structure": "a calculated one from the Alexandria database"}, "ground_state": {"method": "r²SCAN", "program": "dft", "energy_above_hull_meV_per_atom": 35, "band_gap_eV": 0.0, "band_gap_with_spin_orbit_eV": 0.0, "magnetic_order": "none"}, "notes_on_the_results": {"notes": ["HSE06 with spin–orbit coupling wasn't run, since so plain a metal would have no gap with it either."]}, "run_times": {"this_property": ["HSE06 single point with band energies (12 atoms, 84 k-points, bands at 8 k-points): 82 s on 16 vCPUs (Intel Xeon)."]}}